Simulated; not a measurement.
{"formula": "Sc5ZrPd6", "space_group": "Immm", "property": "orbital make-up of the electronic states", "method": {"name": "r²SCAN, with Löwdin's projections of the states", "program": "our DFT code", "known_error": "In our tests on 61 crystals, our DFT code and VASP agreed within 0.05 eV on a centre and 1 point on a share nine times in ten, but another choice of orbitals often changes a share by 10 to 60% of itself, and typically moves a centre by 0.1 eV, or by 0.3 for an early metal's d and 0.7 for a metal's p."}, "notes": ["Our DFT code projects the states on free atoms' orbitals, made orthogonal by Löwdin's method, and our own script averages over energy, so counts and shares are approximate.", "A shell's centre is the mean energy of the middle 80% of its filled states, over all its element's atoms, and its marks are the means around their 10% and 90% points. Its count includes its share of the bonds, so a formally empty shell has one too.", "Energies are from the Fermi level, and states are counted down to −12 eV, or −17 for Sc 3d and Zr 4d. A shell may have gaps between its marks, so its centre is a mean and needn't be a level. Weight in a distant band can pull a mark far out, and the centre too.", "Densities of states are of both spins, and are converged to about 5%, except beside narrow peaks and in dips. Those at the Fermi level are averaged over about 0.1 eV, so beside a steep edge they take in its tail.", "The rest of the states lies in shells that aren't named, such as most elements' outer s, or in no orbital, as between the atoms. Most metals' empty p shells aren't projected on, so their neighbours' counts and shares take in part of that weight.", "The d shell of Sc is wide enough to take in part of the neighbours' states, so its weight in the filled states and at the Fermi level can be too high."], "values": {"filled_shells": {"Sc 3d": {"electrons_per_atom": 1.7, "centre_eV": -2.46, "lower_mark_eV": -4.6, "upper_mark_eV": -0.3}, "Zr 4d": {"electrons_per_atom": 3.0, "centre_eV": -2.73, "lower_mark_eV": -4.8, "upper_mark_eV": -0.3}, "Pd 4d": {"electrons_per_atom": 9.3, "centre_eV": -3.77, "lower_mark_eV": -4.7, "upper_mark_eV": -2.6}}, "states_at_the_fermi_level_per_eV_per_atom": 0.73, "mean_states_per_eV_per_atom_in_ranges_from_the_fermi_level": {"−1.5 to 0 eV": 0.51, "−0.3 to 0 eV": 0.58, "0 to 0.3 eV": 0.86, "0 to 1.5 eV": 1.21}, "shares_at_the_fermi_level_percent": {"Sc 3d": 46, "Pd 4d": 15, "Zr 4d": 14, "the rest": 25}, "states_at_the_fermi_level_per_eV_per_atom_of_its_element": {"Sc 3d": 0.81, "Zr 4d": 1.19, "Pd 4d": 0.22}}, "structure": {"cell": {"a": 4.675, "b": 6.615, "c": 14.019}, "sites": [["Sc", "2a", 0, 0, 0], ["Sc", "4i", 0, 0, 0.3303], ["Sc", "4j", 0.5, 0, 0.1659], ["Zr", "2d", 0.5, 0, 0.5], ["Pd", "4h", 0, 0.243, 0.5], ["Pd", "8l", 0, 0.253, 0.1648]], "relaxed_in": "r²SCAN", "starting_structure": "a calculated one from the Alexandria database"}, "ground_state": {"method": "r²SCAN", "program": "our DFT code", "energy_above_hull_meV_per_atom": 20, "magnetic_order": "none"}, "notes_on_the_results": {"notes": ["Within 1.5 eV of the Fermi level the density of states, per eV and atom and averaged over about 0.1 eV, is highest (1.65) at +1.00 eV. Within 1.5 eV of the Fermi level it is lowest (0.38) at −1.25 eV."]}, "run_times": {"this_property": ["Our DFT code, r²SCAN single point with density of states (12 atoms, 8×8×8 k-mesh, 15×15×15 k-mesh for the density of states): 61 s on 16 vCPUs (AMD EPYC)."]}}